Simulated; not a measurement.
{"material": "amorphous Ta₉₃Ti₇ oxide", "nominal_atomic_percent": {"O": 71.14, "Ta": 26.84, "Ti": 2.02}, "how_its_cells_were_made": "The learned potential PET-MAD-S 1.6 cooled 6 melts of about 97 atoms (starting temperature 4000 to 4500 K) at 89 to 99 K/ps, with its pressure corrected to DFT's, to 45% of their starting temperature, and then to 300 K in a few ps. VASP, in r²SCAN+rVV10 without spin, then relaxed each glass's atoms and volume at 0 K. Springs kept the hot anions from pairing. So fast a quench leaves more disorder than a real glass has, and the composition may really crystallise or unmix.", "cell": "Number 6 of 6. One cell's values scatter about the glass's.", "atoms_in_the_cell": {"O": 69, "Ta": 26, "Ti": 2}, "structure": {"method": "A learned potential's quench, last relaxed in r²SCAN+rVV10 by our DFT code.", "cubic_cell_side_angstrom": 11.245, "positions_angstrom": {"O": [[6.52, 5.83, 5.52], [1.79, 5.58, 3.92], [7.38, 9.17, 4.97], [2.23, 10.51, 9.58], [4.04, 10.82, 0.59], [8.23, 7.37, 6.71], [10.0, 0.81, 0.92], [10.78, 5.74, 10.31], [0.18, 3.02, 7.76], [5.77, 11.24, 4.09], [10.81, 10.09, 10.56], [2.31, 4.69, 0.45], [4.47, 9.33, 3.01], [0.2, 1.53, 9.82], [2.56, 4.84, 6.49], [7.29, 9.82, 7.47], [9.28, 7.8, 4.13], [9.14, 8.58, 0.83], [6.02, 6.61, 0.68], [11.0, 3.43, 1.76], [0.74, 6.67, 1.43], [6.76, 4.8, 3.06], [0.02, 5.77, 6.78], [9.64, 3.37, 10.62], [1.24, 8.2, 7.8], [1.63, 1.98, 0.6], [0.39, 3.61, 5.0], [6.51, 0.92, 7.31], [6.57, 7.36, 3.24], [9.14, 4.67, 8.17], [0.61, 1.03, 3.8], [2.13, 3.14, 2.95], [0.27, 10.96, 7.77], [2.9, 2.28, 5.71], [7.55, 9.4, 9.91], [4.02, 7.03, 3.64], [5.16, 9.01, 5.8], [3.58, 1.61, 8.56], [4.22, 4.28, 4.17], [1.82, 8.45, 3.54], [5.16, 10.67, 9.26], [9.57, 2.02, 6.64], [4.49, 1.94, 2.16], [1.23, 8.03, 10.38], [4.49, 0.12, 6.28], [8.41, 5.98, 0.63], [2.99, 7.33, 6.19], [3.43, 7.21, 1.22], [5.08, 4.0, 0.94], [2.86, 0.1, 2.97], [7.14, 4.41, 10.37], [0.49, 10.02, 2.02], [8.06, 6.96, 9.58], [8.83, 4.03, 5.45], [10.94, 10.05, 4.83], [5.39, 3.37, 6.48], [6.38, 0.47, 1.51], [9.03, 10.35, 2.62], [6.28, 8.99, 1.05], [2.11, 5.88, 9.08], [6.78, 2.49, 4.45], [8.24, 0.13, 5.23], [7.49, 3.0, 1.25], [6.64, 1.39, 10.2], [2.48, 10.03, 5.23], [4.09, 2.05, 10.97], [10.08, 8.8, 8.42], [8.91, 0.56, 8.85], [9.56, 2.15, 3.54]], "Ta": [[3.02, 3.07, 1.17], [5.99, 2.06, 0.66], [3.58, 8.53, 4.93], [3.73, 0.26, 10.08], [10.6, 1.22, 8.19], [7.6, 7.95, 0.12], [2.42, 3.98, 4.86], [10.28, 4.12, 6.75], [1.71, 6.41, 7.35], [0.68, 9.45, 9.15], [10.89, 2.25, 0.26], [8.52, 2.11, 5.0], [7.06, 0.04, 8.95], [8.84, 5.0, 10.04], [4.7, 11.22, 2.43], [6.24, 10.67, 5.82], [8.35, 8.37, 8.27], [5.95, 4.21, 4.8], [7.61, 7.3, 4.83], [1.2, 6.21, 10.84], [5.11, 7.75, 2.05], [4.29, 1.85, 6.89], [1.33, 10.53, 3.72], [6.83, 4.83, 1.18], [9.19, 9.81, 4.3], [2.13, 6.88, 2.64]], "Ti": [[0.15, 2.7, 3.39], [10.25, 10.18, 1.05]]}}, "density": {"method": "The volume that VASP's r²SCAN+rVV10 gave after the learned potential's quench.", "known_error": "It was 4% from the measured density (root mean square) in 45 oxide glasses and dense films.", "g_per_cm3": 6.9}, "thermal_conductivity": {"method": "Calculated by the harmonic theory of Allen and Feldman, in r²SCAN+rVV10 without spin, by our plane-wave PAW DFT code. That relaxed the cell's atoms again at its volume, to 0.003 eV/Å, and found its force constants by perturbation theory, at 500 eV and Γ. They were interpolated to 4×4×4 wavevectors, with the long-ranged forces of the Born charges. A mode's diffusivity sums its couplings to the others by the heat flux, and we gave that sum's delta function a Gaussian's standard deviation of 1.2 meV, which is four spacings of the lower half of the modes. The modes have Bose–Einstein statistics, and the structure is frozen at every temperature. Anharmonicity, the long free paths of sound waves, any electrons' heat and a film's interfaces are left out.", "known_error": "It usually reads low, and it failed its check on films. For about 55 bulk oxide glasses at room temperature, it gave a median 0.8 of the measured value, and 0.65 to 1.1 for eight in ten. About a quarter of those were measured as diffusivities, which we multiplied by our own heat capacities. For 19 oxide and nitride films the median was 0.8 too, but that range was 0.5 to 1.6, and it predicted the changes between one laboratory's films no better than assuming none. In–Zn and In–Ga–Zn oxides read 0.45 to 0.75, and no oxide of Hf or Zr could be checked. Other temperatures are nearly unchecked, and the cold values can be much lower still, as Si₃N₄'s was at 100 K.", "cautions": ["Some of these results are doubtful; see the notes after them."], "at_300_k_w_per_m_k": 0.628, "along_x_y_and_z_at_300_k_w_per_m_k": [0.603, 0.622, 0.658], "by_temperature_w_per_m_k": {"100 K": 0.329, "150 K": 0.441, "200 K": 0.522, "250 K": 0.583, "300 K": 0.628, "400 K": 0.688, "500 K": 0.724, "600 K": 0.746}, "notes_on_the_results": {"cautions": ["In this cell, some interpolated modes away from Γ are imaginary, and are left out."]}}, "dielectric_response": {"method": "Perturbation theory in r²SCAN+rVV10 by our DFT code, on a shifted 2×2×2 mesh, with the ions' part from the harmonic modes at Γ. One soft mode can dominate that part in a cell.", "known_error": "These weren't themselves checked against measurements. In 356 oxide cells both constants were a median 2% above those of a method in VASP, whose static constant erred by about 25% against measured oxides. That one was 1.6 to 1.8 times too high for five of nine films with much La or Zr, and only 0.4 to 0.6 of the four highest measured constants, those of Nb₂O₅, SrTa₂O₆, LaLuO₃ and a bismuth borate.", "electronic_dielectric_constant": 4.11, "static_dielectric_constant": 23.7, "mean_born_charges_e": {"O": -2.47, "Ta": 6.15, "Ti": 5.22}}, "run_times": ["r²SCAN+rVV10 relaxation, perturbation theory with a field and Allen–Feldman sums in our DFT code (97 atoms): 576 s on 16 vCPUs (AMD EPYC)."]}